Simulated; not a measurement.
{"formula": "Ca8Fe3N8", "space_group": "C2/m", "property": "orbital make-up of the electronic states", "method": {"name": "r²SCAN, with Löwdin's projections of the states", "program": "our DFT code", "known_error": "In our tests on 61 crystals, our DFT code and VASP agreed within 0.05 eV on a centre and 1 point on a share nine times in ten, but another choice of orbitals often changes a share by 10 to 60% of itself, and typically moves a centre by 0.1 eV, or by 0.3 for an early metal's d and 0.7 for a metal's p."}, "notes": ["Our DFT code projects the states on free atoms' orbitals, made orthogonal by Löwdin's method, and our own script averages over energy, so counts and shares are approximate.", "A shell's centre is the mean energy of the middle 80% of its filled states, over all its element's atoms, and its marks are the means around their 10% and 90% points. Its count includes its share of the bonds, so a formally empty shell has one too.", "What a shell has below the lowest energy that is counted, as in the 2s bands of N, O and F, is left out, so its count can be short.", "Energies are from the Fermi level, and states are counted down to −12 eV. A shell may have gaps between its marks, so its centre is a mean and needn't be a level. Weight in a distant band can pull a mark far out, and the centre too.", "Densities of states are of both spins, and are converged to about 5%, except beside narrow peaks and in dips. Those at the Fermi level are averaged over about 0.1 eV, so beside a steep edge they take in its tail.", "The rest of the states lies in shells that aren't named, such as most elements' outer s, or in no orbital, as between the atoms. Most metals' empty p shells aren't projected on, so their neighbours' counts and shares take in part of that weight.", "The empty d shell of Ca is projected on for the shares, and not for the counts.", "The d shell of Ca is wide enough to take in part of the neighbours' states, so its weight at the Fermi level can be too high.", "The remaining notes are on the crystal's structure and ground state.", "r²SCAN can give a metal moments that are too large, or that the real one lacks, and can choose the wrong order."], "caution": "The crystal's structure or ground state is in some doubt; see the notes after the results.", "structure": {"cell": {"a": 17.786, "b": 4.969, "c": 7.073, "beta": 106.24}, "sites": [["Ca", "4i", 0.0919, 0, 0.4679], ["Ca", "4i", 0.1669, 0, 0.97], ["Ca", "4i", 0.3015, 0, 0.6914], ["Ca", "4i", 0.4694, 0, 0.2432], ["Fe", "2a", 0, 0, 0], ["Fe", "4i", 0.312, 0, 0.2928], ["N", "4i", 0.0302, 0, 0.7719], ["N", "4i", 0.2198, 0, 0.331], ["N", "4i", 0.3231, 0, 0.0581], ["N", "4i", 0.3955, 0, 0.4948]], "relaxed_in": "r²SCAN", "starting_structure": "a calculated one from the Materials Project"}, "values": {"filled_shells": {"Fe 3d": {"electrons_per_atom": 6.3, "centre_eV": -3.42, "lower_mark_eV": -5.4, "upper_mark_eV": -1.0}, "N 2p": {"electrons_per_atom": 4.6, "centre_eV": -3.33, "lower_mark_eV": -5.1, "upper_mark_eV": -1.6}}, "states_at_the_fermi_level_per_eV_per_atom": 0.12, "mean_states_per_eV_per_atom_in_ranges_from_the_fermi_level": {"−1.5 to 0 eV": 0.26, "−0.3 to 0 eV": 0.14, "0 to 0.3 eV": 0.17, "0 to 1.5 eV": 0.42}, "shares_at_the_fermi_level_percent": {"N 2p": 32, "Ca 3d": 30, "Fe 3d": 29, "the rest": 9}, "states_at_the_fermi_level_per_eV_per_atom_of_its_element": {"Ca 3d": 0.088, "Fe 3d": 0.22, "N 2p": 0.094}}, "ground_state": {"method": "r²SCAN", "program": "our DFT code", "energy_above_hull_meV_per_atom": 7, "magnetic_order": "ferrimagnetic"}, "notes_on_the_results": {"notes": ["Within 1.5 eV of the Fermi level the density of states, per eV and atom and averaged over about 0.1 eV, is highest (0.74) at +1.20 eV. Within 1.5 eV of the Fermi level it is lowest (0.079) at −0.40 eV.", "The remaining notes are on the crystal's structure and ground state.", "The ground state's bands, in r²SCAN, touch or overlap only slightly, and that functional can close a real gap."]}, "run_times": {"this_property": ["Our DFT code, r²SCAN single point with density of states, 2 runs (19 atoms, 384 k-points, 1,960-point k-mesh for the density of states, spin-polarised): 14 to 15 min each on 16 vCPUs (AMD EPYC).", "Of these, the runs added for the analysis of the shells (methods run: r²SCAN) used 3.7 vCPU-hours.", "Of these, the runs added for the analysis of the Fermi level (methods run: r²SCAN) used 3.9 vCPU-hours.", "A calculation may also rest on runs that weren't added for it."]}}